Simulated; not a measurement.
{"formula": "CeYBr6", "space_group": "C2/m", "property": "effective masses", "method": {"name": "r²SCAN+rVV10 without spin–orbit coupling or phonons, as the bare bands' conductivity masses, averaged over each edge's carriers at 300 K", "program": "The DFT code and BoltzTraP2 26.3.1"}, "notes": ["A carrier's mass is the harmonic mean over directions.", "The distance to the next band is the least at one k-point, among the states within 0.1 eV of the edge.", "A density-of-states mass is that of one band with both spins which would hold as many carriers.", "The moments are held in their order, which a real crystal may have lost at 300 K. Another order, even of nearly the same energy, can halve or double a heavy mass.", "Values are capped at 50 mₑ. A heavier mass is only rough, and the interpolation's noise can make it far too light.", "Coordinates of k are in the reciprocal axes of the conventional cell.", "The remaining notes are on the crystal's structure and ground state.", "r²SCAN leaves the 4f electron of trivalent Ce at the Fermi level, which can make an insulator a metal. A partly filled 4f shell has several states in r²SCAN, and a calculation can end in one that is up to 0.1 eV per atom above the lowest.", "r²SCAN+rVV10 can choose the wrong magnetic order, or give one to a crystal that really has none."], "caution": "Some of these results are doubtful; see the notes after them.", "structure": {"cell": {"a": 7.07, "b": 11.692, "c": 7.057, "beta": 106.81}, "sites": [["Ce", "2a", 0, 0, 0], ["Y", "2d", 0, 0.5, 0.5], ["Br", "4i", 0.2493, 0, 0.7398], ["Br", "8j", 0.2364, 0.3347, 0.7433]], "relaxed_in": "r²SCAN+rVV10", "starting_structure": "a calculated one from the Alexandria database"}, "values": {"electron_mass_mₑ": 13, "electron_masses_by_direction_mₑ": {"along [101]": 5.0, "along [10−1]": 40, "along b": "over 50"}, "electron_mass_within_layers_mₑ": 9.0, "electron_density_of_states_mass_mₑ": 12, "effective_density_of_conduction_states_at_300_K_per_cm3": 1e+21, "conduction_bottom_at": "zone-boundary point k = (0, 1, 0.5)", "distance_to_the_next_conduction_band_of_its_spin_eV": 0.0, "distance_to_the_conduction_bottom_of_the_other_spin_eV": 0.8, "hole_mass_mₑ": "over 50", "hole_masses_by_direction_mₑ": {"along b": "over 50", "at 2° from a": "over 50", "at 2° from the normal to the ab plane": "over 50"}, "hole_mass_within_layers_mₑ": "over 50", "hole_density_of_states_mass_mₑ": 25, "effective_density_of_valence_states_at_300_K_per_cm3": 3.1e+21, "valence_top_at": "Γ", "distance_to_the_next_valence_band_of_its_spin_eV": 1.78, "distance_to_the_valence_top_of_the_other_spin_eV": 1.79}, "ground_state": {"method": "r²SCAN+rVV10", "program": "dft", "energy_above_hull_meV_per_atom": 64, "magnetic_order": "ferromagnetic", "kind_of_order_is_decided_in_this_method": false}, "notes_on_the_results": {"notes": ["Electrons, whose edge lies at the zone-boundary point k = (0, 1, 0.5): 5.05 mₑ along [101], 40.0 along [10−1] and 300 along b, with a harmonic mean of 13.2. Within the layers the mass runs from 5.05 mₑ along [101] to 40.0 along [10−1], with a harmonic mean of 8.96. Their density-of-states mass, that of one band with both spins which would hold as many carriers as all their valleys do, is 11.7 mₑ. At the edge's own wavevector, the next band of its spin lies 0.08 eV higher. Among the states within 0.1 eV of the edge, that vertical distance falls to zero. The other spin's edge lies about 0.80 eV higher.", "The valence band comes within 0.02 eV of its top at the zone-boundary point k = (0, 1, 0.5) too.", "Holes, whose edge lies at Γ: 2000 mₑ along b, 4800 at 2° from a and 34000 at 2° from the normal to the ab plane, with a harmonic mean of 4100. Within the layers the mass runs from 4800 mₑ at 3° from a to 34000 at 3° from the normal to the ab plane, with a harmonic mean of 8400. Their band comes within 0.02 eV of that edge at the zone-boundary point k = (0, 1, 0.5), where the gap counts as direct. Their density-of-states mass, that of one band with both spins which would hold as many carriers as all their valleys do, is 24.6 mₑ. At the edge's own wavevector, the next band of its spin lies 1.86 eV lower. Among the states within 0.1 eV of the edge, that vertical distance falls to about 1.78 eV. The other spin's edge lies about 1.79 eV lower.", "HSE06 puts the conduction bottom at zone-boundary point k = (0, 1, 0), so the electrons' masses may differ from these.", "The gap of these bands, 1.10 eV, is well under HSE06's, 4.29, so their edges may be other states than the real ones, or have other shapes.", "The conduction band may be cerium's 4f, which r²SCAN misplaces.", "The remaining notes are on the crystal's structure and ground state.", "The magnetic order is undecided, since the lowest states are too close to rank with confidence.", "Beside the open 4f shell of trivalent Ce, the gap in r²SCAN+rVV10 usually opens at the 4f levels, and one of this size was typically a third of HSE06's in our tests."], "on_the_method": {"known_error": "We have no test on magnets or on bands as narrow as its electrons' and holes', whose masses depend strongly on the functional, and whose real carriers often hop as small polarons."}}, "run_times": {"this_property": ["r²SCAN+rVV10 single point with band energies, 4 runs (8 atoms, 192 k-points, spin-polarised): from 66 s (bands at 60 k-points) to 2.0 min (bands at 320 k-points) on 16 vCPUs (Intel Xeon), summing to 5.9 min.", "BoltzTraP2, band interpolation and Boltzmann transport (8 atoms, 4 bands, 316 irreducible k-points): 3 s on 4 vCPUs (Intel Xeon).", "Together these used 95 vCPU-minutes."]}}